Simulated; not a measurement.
{"formula": "Ac2SnAt2", "space_group": "R-3m", "property": "spin–orbit splittings at the band edges", "method": {"name": "r²SCAN with spin–orbit coupling", "program": "dft", "known_error": "In our tests on 11 semiconductors with no atom heavier than tellurium, r²SCAN's split-off energies were typically 5% under the measured ones (in Carrier and Wei, arXiv:cond-mat/0403409), while its gaps are usually too narrow, and its spin splittings have had only one test against measurement (Sakano et al., arXiv:1205.3005)."}, "notes": ["The bands, and so the gap, were made self-consistent with spin–orbit coupling, with no atom moved.", "The crystal has an inversion, which with time reversal keeps every level twofold, so no band's spins are split.", "Coordinates of k are in the reciprocal axes of the conventional cell.", "The remaining notes are on the crystal's structure and ground state.", "Nearly all the compounds of At from which the hull is built are copies of like elements' compounds, so a missing competing phase is likelier than usual.", "Spin–orbit coupling, left out unless a result names it, is strong in At. In our r²SCAN tests it raised four astatides' formation energies by 0.2 eV per At atom, lowered KAtF₄'s by as much, and narrowed the astatides' gaps by up to 0.9 eV.", "The ground state's two gaps alone don't show whether spin–orbit coupling has inverted the bands.", "With spin–orbit coupling a gap in r²SCAN+rVV10 is usually too narrow, unless the bands are inverted, so it needn't be nearer the real one than the gap without."], "caution": "Some of these results are doubtful; see the notes after them.", "values": {"r²SCAN_gap_without_the_coupling_eV": 0.61, "r²SCAN_gap_with_the_coupling_eV": 0.39, "valence_top_at": "Γ", "conduction_bottom_at": "zone-boundary point k = (0, 0.5, 1)", "valence_spin_splitting_meV": 0, "valence_spin_splitting_coefficient_α_eV_Å": 0, "conduction_spin_splitting_meV": 0, "conduction_spin_splitting_coefficient_α_eV_Å": 0}, "structure": {"cell": {"a": 4.829, "c": 33.843}, "sites": [["Ac", "6c", 0, 0, 0.3874], ["Sn", "3a", 0, 0, 0], ["At", "6c", 0, 0, 0.2156]], "relaxed_in": "r²SCAN+rVV10", "starting_structure": "a guess, made by putting other elements into another crystal's structure, with its cell estimated from like compounds, by learned potentials and a fit to DFT's volumes"}, "ground_state": {"method": "r²SCAN+rVV10", "program": "dft", "energy_above_hull_meV_per_atom": 0, "magnetic_order": "none"}, "notes_on_the_results": {"notes": ["In so narrow a gap the coupling may have inverted the bands, which this calculation doesn't check.", "Without the coupling, neither edge is a threefold level that lies clear of the other bands, so no split-off energy is given.", "The remaining notes are on the crystal's structure and ground state.", "At its size, the gap in r²SCAN+rVV10 is typically 20 to 40% too narrow, by our tests, and can be under half the real one."]}, "run_times": {"this_property": ["r²SCAN single point, 2 runs (5 atoms): 8 s (49 k-points) and 40 s (242 k-points) on 4 vCPUs (Intel Xeon).", "r²SCAN single point with band energies, 4 runs (5 atoms, 100 k-points): from 18 s (bands at 12 k-points) to 37 s (bands at 53 k-points) on 4 vCPUs (Intel Xeon), summing to 97 s.", "r²SCAN+SOC single point with band energies (5 atoms, 100 k-points, with a search for the band edges over many further k-points): 81 s on 16 vCPUs (AMD EPYC).", "Together these used 31 vCPU-minutes."]}}